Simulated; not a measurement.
{"formula": "CaAu6In2", "space_group": "C2/m", "property": "plasma frequency and Fermi velocity", "method": {"name": "r²SCAN", "program": "The DFT code and BoltzTraP2 26.3.1", "known_error": "In our tests on 28 metals, its plasma frequencies missed the measured ones by 13% in the median and were mostly too high, most of all in the magnets Fe and FeSn, at 1.7 and 2.6 times the measured."}, "notes": ["BoltzTraP2 interpolated the bands from 2504 irreducible k-points. The sums over the Fermi surface are at 300 K, without spin–orbit coupling. The plasma frequency is Drude's, unscreened. All electrons are taken to have one mean free path λ, which isn't calculated. Correlations that make electrons heavier are left out."], "structure": {"cell": {"a": 5.354, "b": 14.719, "c": 5.155, "beta": 119.8}, "sites": [["Ca", "2a", 0, 0, 0], ["Au", "4i", 0.3467, 0, 0.6743], ["Au", "8j", 0.1432, 0.3285, 0.8226], ["In", "4h", 0, 0.1577, 0.5]], "relaxed_in": "r²SCAN", "starting_structure": "a calculated one from the Alexandria database"}, "values": {"plasma_frequency_eV": 5.3, "rms_fermi_velocity_1e5_m_per_s": 9.47, "resistivity_times_mean_free_path_1e-16_ohm_m2": 17.4, "lowest_plasma_frequency_eV": 4.88, "highest_plasma_frequency_eV": 5.71, "resistivity_times_mean_free_path_along_best_axis_1e-16_ohm_m2": 15.0, "resistivity_times_mean_free_path_along_worst_axis_1e-16_ohm_m2": 21.4}, "ground_state": {"method": "r²SCAN", "program": "dft", "energy_above_hull_meV_per_atom": 74, "magnetic_order": "none"}, "notes_on_the_results": {"notes": ["The plasma frequency is 5.71 eV at 8° from the normal to the bc plane, 5.28 at 8° from c and 4.88 along b, with a root mean square of 5.30. On their own k-mesh, these sums have 0.23 states per eV and atom at the Fermi level.", "The resistivity times λ is 15.0 × 10⁻¹⁶ Ω m² at 8° from the normal to the bc plane, 17.0 at 8° from c and 21.4 along b, with a harmonic mean of 17.4."]}, "run_times": {"this_property": ["r²SCAN single point with band energies, 9 runs (9 atoms, 288 k-points): from 15 s (bands at 143 k-points) to 30 s (bands at 835 k-points) on 16 vCPUs (AMD EPYC), summing to 3.6 min.", "BoltzTraP2, band interpolation and Boltzmann transport, 4 runs (9 atoms, 5 bands): from 12 s (354 irreducible k-points) to 49 s (2,504 irreducible k-points) on 4 vCPUs (AMD EPYC), summing to 91 s.", "Together these used 64 vCPU-minutes."]}}